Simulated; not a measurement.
{"formula": "EuF2", "space_group": "Fm-3m", "property": "the optical frequencies, with the atoms that move in each", "method": {"name": "lattice dynamics at Γ, starting from the crystal as relaxed in PBE", "program": "our DFT code", "run_in": "PBE", "as_run": ["Our DFT code calculated the vibrations at Γ by perturbation theory in PBE, for the relaxed crystal, in its magnetic order."], "in_general": "The harmonic frequencies at the zone centre of the primitive cell are calculated in the ground state's own method and magnetic order, for a metal or an insulator. They leave out the longitudinal shift, anharmonicity and the rest of the zone, so they can't show that a crystal is stable. Against 15 or more crystals' measurements, r²SCAN's and HSE06's highest frequency was typically 2 or 3% off, more if soft. Our DFT code gives the force constants, or VASP the forces on displaced atoms, from which our own scripts take them. The scripts impose the crystal's symmetry and the acoustic sum rule, and find the modes.", "caveats": ["The ground state's runs didn't search the filling of the open d or f shell, so a state of lower energy, perhaps with a gap, may have been missed."]}, "notes": ["Our DFT code calculated the vibrations at Γ by perturbation theory in PBE, for the relaxed crystal, in its magnetic order."], "values": {"lowest_optical_vibration_at_Γ_in_cm⁻¹": 159, "highest_vibration_at_Γ_without_the_longitudinal_shift_in_cm⁻¹": 266}, "structure": {"cell": {"a": 5.878}, "sites": [["Eu", "4a", 0, 0, 0], ["F", "8c", 0.25, 0.25, 0.25]], "relaxed_in": "PBE", "starting_structure": "a measured one from the Crystallography Open Database"}, "notes_on_the_results": {"notes": ["Optical vibrations at Γ in cm⁻¹, each with the element that has the largest share of its kinetic energy: 159 (×3, 80% F), 266 (×3, 100% F).", "Each element's frequency in cm⁻¹, if one of its atoms moved in every primitive cell, all in step, with the other atoms held, as a root mean square over sites and directions: Eu 71 and F 213. The root mean square of all the frequencies at Γ, with the three acoustic ones as zero, is 179 cm⁻¹."]}, "run_times": {"this_calculation": ["Our DFT code, PBE DFPT Γ-point phonons with their ground state (3 atoms, 16×16×16 k-mesh, spin-polarised): 35 s on 16 vCPUs (AMD EPYC)."]}}